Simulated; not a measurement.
{"formula": "Mo12PtSi3", "space_group": "Pmmm", "property": "optical response and colour of a metal", "method": {"name": "r²SCAN", "program": "dft", "known_error": "In our tests on 21 metals, its reflectance near 633 nm missed the measured one by 4 percentage points in the median, but by 19 to 28 in copper, TiN and AuAl₂, and in an earlier test by 38 in VN."}, "notes": ["The spectrum is that of independent particles, without local fields or spin–orbit coupling. The free electrons' damping isn't calculated, but taken as 0.1 eV. The transitions between bands are smeared by 0.1 eV, and their lifetimes, which would smooth peaks and dips, are left out.", "A reflectance is a flat surface's at normal incidence, and the colour is that of its mirror reflection in daylight. They and ε are means over polarisations. The film is free-standing and has that mean ε, and the sunlight is AM1.5G. The sphere is far smaller than the wavelength, and a value for a range is a mean over photon energy.", "The lowest plasmon is taken as the first energy at which ε₁ rises through zero with an ε₂ under 2, or under 5 if that zero is sharp. The strongest peak of energy loss can lie far higher. Over 8 eV ε₁ often grazes zero, so the plasmon can be many eV wide, and another zero could have counted. Its energy hasn't been tested against measurement."], "values": {"unscreened_plasma_energy_of_free_electrons_eV": 3.81, "least_unscreened_plasma_energy_over_polarisations_eV": 2.88, "polarisation_of_plasmon_and_onset": "along a", "lowest_plasmon_eV": 23.4, "interband_onset_eV": null, "reflectance_percent": {"450 nm": 61, "550 nm": 62, "633 nm": 64, "650 nm": 64}, "permittivity_at_633_nm": {"ε1": -1.3, "ε2": 38}, "interband_ε2": {"0.5 eV": 116, "0.75 eV": 68, "1 eV": 52, "1.25 eV": 45, "1.5 eV": 45, "2 eV": 36, "3 eV": 24, "5 eV": 13}, "plasmonic_quality_−ε1/ε2_at_633_nm": 0.04, "colour_CIELAB": {"L*": 83, "a*": 1, "b*": 1, "C*": 1}, "sunlight_absorbed_by_an_opaque_piece_percent": 35, "daylight_through_a_10_nm_film_percent": 12, "width_of_hyperbolic_range_eV": 0.0, "absorption_of_a_small_sphere_in_water_um2_per_um3": {"400 to 700 nm": 8.8, "700 to 1350 nm": 3.1}, "mean_interband_ε2_from_800_to_2500_nm": 60}, "structure": {"cell": {"a": 4.908, "b": 4.915, "c": 9.83}, "sites": [["Mo", "2m", 0, 0.2426, 0], ["Mo", "2n", 0, 0.2506, 0.5], ["Mo", "2s", 0.5, 0, 0.1288], ["Mo", "2s", 0.5, 0, 0.3764], ["Mo", "4x", 0.2462, 0.5, 0.2536], ["Pt", "1f", 0.5, 0.5, 0], ["Si", "1h", 0.5, 0.5, 0.5], ["Si", "2q", 0, 0, 0.2505]], "relaxed_in": "r²SCAN", "starting_structure": "a guess, made by putting other elements into another crystal's structure, and relaxing or resizing it with learned potentials"}, "ground_state": {"method": "r²SCAN", "program": "dft", "energy_above_hull_meV_per_atom": 11, "magnetic_order": "none"}, "notes_on_the_results": {"notes": ["The free electrons' plasma energy is 3.81 eV (4.4 along a, 4.0 along b and 2.9 along c). The plasmon is given for light polarised along a, where the crystal conducts best. That polarisation's ε₁ first rises through zero at 1.22 eV, but with an ε₂ of 42 that is too damped to count as a plasmon. The lowest zero that is sharp, or has little loss, is the plasmon at 23.40 eV.", "For light polarised along a, the ε₂ of the transitions between bands is already over 1 at 0.3 eV, the lowest energy that is looked at, so no onset is given. A clear window, in which it stays under 1 just above the plasmon, is looked for only where the plasmon lies under 5 eV.", "At 633 nm, by axis, ε is 0.41 + 37i along a, −3.2 + 37i along b and −1.2 + 38i along c.", "The absorption of a small sphere of it in water has no strong, clear peak between 0.5 and 5 eV, but rises to 40 μm² per μm³ by 5 eV. The sphere's plasmon needs ε₁ near −3.5 and a small ε₂.", "From 0.98 eV to 1.22 eV, ε₁ is negative for one polarisation and positive for another, and that is the widest of several such stretches. But to count as hyperbolic it has to be larger in size than ε₂ in both, and no such range is 0.05 eV wide. Within that stretch it comes nearest at 1.07 eV, where ε is −7.0 + 48i along a, 6.3 + 43i along b and −3.0 + 61i along c."]}, "run_times": {"this_property": ["r²SCAN single point with independent-particle optics (16 atoms, 280 k-points, 140-point k-mesh for the optics, 240 bands, k·p interpolation between the k-points): 68 s on 16 vCPUs (AMD EPYC)."]}}